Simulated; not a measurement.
{"formula": "Ba2Pd3AgSb4", "space_group": "P-4m2", "property": "Bader charges", "method": {"name": "r²SCAN+rVV10, with Bader's analysis of the density", "program": "our DFT code", "known_error": "In our tests on over 100 crystals, our DFT code's and VASP's mean charges of an element differed by 0.01 e in the median, and by about 0.3 e at most, in perchlorates, where our DFT code's match a calculation with all the electrons."}, "notes": ["Sites are numbered by element in the order of the structure's list, and are given only where an element's atoms differ by 0.05 e or more.", "A Bader charge is not an oxidation state: in a salt it's usually smaller, and in an alloy it also counts how the atoms share the space.", "Our own script averages the atoms' charges, and gives any maximum of the density on a bond between two like atoms of a non-metal or metalloid to those atoms.", "Electrons between the atoms, as in an electride, count as an atom's unless the density has a maximum there.", "The values leave out spin–orbit coupling."], "values": {"mean_charges_e": {"Ba": 1.29, "Pd": -0.62, "Ag": -0.2, "Sb": -0.13}, "charges_of_unlike_sites_e": {"Pd1": -0.51, "Pd2": -0.67, "Sb1": 0.03, "Sb2": 0.03, "Sb3": -0.29}, "mean_basin_volumes_Å3": {"Ba": 26.0, "Pd": 22.3, "Ag": 21.1, "Sb": 26.7}}, "structure": {"cell": {"a": 4.767, "c": 10.859}, "sites": [["Ba", "2g", 0, 0.5, 0.2461], ["Pd", "1a", 0, 0, 0], ["Pd", "2g", 0, 0.5, 0.6191], ["Ag", "1b", 0.5, 0.5, 0], ["Sb", "1c", 0.5, 0.5, 0.5], ["Sb", "1d", 0, 0, 0.5], ["Sb", "2g", 0, 0.5, 0.8675]], "relaxed_in": "r²SCAN+rVV10", "starting_structure": "a calculated one from the Alexandria database"}, "ground_state": {"method": "r²SCAN+rVV10", "program": "our DFT code", "energy_above_hull_meV_per_atom": 10, "magnetic_order": "none"}, "run_times": {"this_property": ["Our DFT code, r²SCAN+rVV10 single point with Bader charges (10 atoms, 384 k-points): 46 s on 4 vCPUs (AMD EPYC)."]}}